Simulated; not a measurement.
{"formula": "Ni4AuS8", "space_group": "F-43m", "property": "electric field gradients and quadrupole couplings", "method": {"name": "r²SCAN", "program": "our DFT code", "known_error": "In our tests on 74 crystals, 83 quadrupole couplings of various elements lay typically 10% from the measured ones, and within 25% four times in five, though small ones can be far off."}, "notes": ["The gradients are for atoms at rest. Vzz is the tensor's principal value of largest size. A coupling is the size of eQVzz/h, for the isotope's tabulated quadrupole moment Q (Stone, IAEA, INDC(NDS)-0833, 2021). A site's number counts its element's sites in the structure's order.", "Spin–orbit coupling is left out, which can move the gradients at and beside Au. In our tests it moved some heavy elements' by next to nothing, and Bi's in Bi₂Se₃ by over half.", "The gradient at Ni is less sure than the known error says. In our repeats of gradients over 0.3 × 10²¹ V/m² that passed our other checks, our DFT code's and VASP's sizes differed by over a quarter at 17 of 48 sites of Ni and 12 of 44 of Ir, against 4% of all others."], "caution": "Some of these results are doubtful; see the notes after them.", "values": {"sites": {"Ni": {"Vzz_1e21_V_per_m2": -0.73, "asymmetry": 0.0, "isotope": "61Ni", "quadrupole_coupling_size_MHz": 2.86, "highest_NQR_line_MHz": 1.43}, "Au": {"Vzz_1e21_V_per_m2": 0.0}, "S1": {"Vzz_1e21_V_per_m2": 1.78, "asymmetry": 0.0, "Vzz_axis": "along ⟨111⟩ (towards a neighbouring Au)", "isotope": "33S", "quadrupole_coupling_size_MHz": 2.98, "highest_NQR_line_MHz": 1.49}, "S2": {"Vzz_1e21_V_per_m2": -1.87, "asymmetry": 0.0, "Vzz_axis": "along ⟨111⟩", "isotope": "33S", "quadrupole_coupling_size_MHz": 3.14, "highest_NQR_line_MHz": 1.57}}}, "structure": {"cell": {"a": 9.638}, "sites": [["Ni", "16e", 0.378, 0.378, 0.378], ["Au", "4a", 0, 0, 0], ["S", "16e", 0.1419, 0.1419, 0.1419], ["S", "16e", 0.6119, 0.6119, 0.6119]], "relaxed_in": "r²SCAN", "starting_structure": "a calculated one from the Alexandria database"}, "ground_state": {"method": "r²SCAN", "program": "our DFT code", "energy_above_hull_meV_per_atom": 106, "magnetic_order": "none"}, "notes_on_the_results": {"notes": ["By Löwdin's projections, S1's p orbital along the axis of Vzz holds 1.51 electrons, and the two across it 1.51 each on average; S2's p orbital along the axis of Vzz holds 1.51 electrons, and the two across it 1.48 each on average. These counts move charge from anions to cations, so they compare only between sites with like neighbours, and to about 0.03 electron. In our tests an imbalance of under 0.2 electron followed the gradient poorly.", "At Ni, a coarser mesh of k-points may change the gradient by up to a quarter, or by 0.04 × 10²¹ V/m² where it is small."]}, "run_times": {"this_property": ["Our DFT code, r²SCAN single point with electric field gradients, 2 runs (13 atoms): 13 s (432 k-points) and 22 s (1,024 k-points) on 4 vCPUs (AMD EPYC).", "Our DFT code, r²SCAN single point (13 atoms, 432 k-points): 18 s on 4 vCPUs (AMD EPYC).", "Together these used 3.5 vCPU-minutes."]}}